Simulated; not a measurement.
{"formula": "FrAmTe4", "space_group": "P4/nbm", "property": "orbital make-up of the electronic states", "method": {"name": "r²SCAN+rVV10, with Löwdin's projections of the states", "program": "our DFT code", "known_error": "In our tests on 61 crystals, our DFT code and VASP agreed within 0.05 eV on a centre and 1 point on a share nine times in ten, but another choice of orbitals often changes a share by 10 to 60% of itself, and typically moves a centre by 0.1 eV, or by 0.3 for an early metal's d and 0.7 for a metal's p."}, "notes": ["Our DFT code projects the states on free atoms' orbitals, made orthogonal by Löwdin's method, and our own script averages over energy, so counts and shares are approximate.", "A shell's centre is the mean energy of the middle 80% of its filled states, over all its element's atoms, and its marks are the means around their 10% and 90% points. Its count includes its share of the bonds, so a formally empty shell has one too.", "Energies are from the Fermi level, and states are counted down to −12 eV, or −17 for Am 6d, Te 5s and Te 5p. A shell may have gaps between its marks, so its centre is a mean and needn't be a level. Weight in a distant band can pull a mark far out, and the centre too.", "In reality the 5f states of Am are much changed by spin–orbit coupling and by correlation, which are left out, so their figures are only a rough guide.", "Densities of states are of both spins, and are converged to about 5%, except beside narrow peaks and in dips. Those at the Fermi level are averaged over about 0.1 eV, so beside a steep edge they take in its tail.", "The empty d shell of Fr isn't projected on, though those of Ca, Sr and Ba are. So the other atoms' figures take in part of that weight, and can read up to about a fifth higher than they would beside one of those three.", "The rest of the states lies in shells that aren't named, such as most elements' outer s, or in no orbital, as between the atoms. Most metals' empty p shells aren't projected on, so their neighbours' counts and shares take in part of that weight.", "The d shell of Am is wide enough to take in part of the neighbours' states, so its weight in the filled states and at the Fermi level can be too high.", "These states are calculated without spin–orbit coupling, which would split Te 5p.", "The remaining notes are on the crystal's structure and ground state.", "Nearly all the compounds of Am and Fr from which the hull is built are copies of like elements' compounds, so a missing competing phase is likelier than usual.", "A partly filled 5f shell has several states in r²SCAN, and a calculation can end in one that is up to 0.1 eV per atom above the lowest, with another gap and another ranking of the magnetic orders. In our tests, r²SCAN's volumes for metals with moments on americium ran from 4 to 15% too large. In our tests against measurement, r²SCAN bound trivalent americium too weakly, by about 0.8 eV for each Am atom, and tetravalent by 0.4. So it can make americium divalent where it really isn't.", "The ground state's moments on americium are the spins alone, without the orbital moments that spin–orbit coupling brings. In trivalent americium, the usual kind, the orbital moment cancels the spin, so americium may really have no moment.", "DFT can miss strong correlation in the 5f bands of americium, so the real states at the Fermi level may be quite different.", "r²SCAN+rVV10 can give a metal moments that are too large, or that the real one lacks, and can choose the wrong order."], "caution": "The crystal's structure or ground state is in some doubt; see the notes after the results.", "structure": {"origin_choice": 2, "cell": {"a": 6.851, "c": 9.852}, "sites": [["Fr", "2a", 0.25, 0.25, 0], ["Am", "2b", 0.25, 0.25, 0.5], ["Te", "8m", 0.106, 0.894, 0.3028]], "relaxed_in": "r²SCAN+rVV10", "starting_structure": "a guess, made by putting other elements into another crystal's structure, with its cell estimated from like compounds, by learned potentials and a fit to DFT's volumes"}, "values": {"filled_shells": {"Am 6d": {"electrons_per_atom": 2.0, "centre_eV": null, "lower_mark_eV": null, "upper_mark_eV": -0.8}, "Am 5f": {"electrons_per_atom": 6.6, "centre_eV": -0.54, "lower_mark_eV": -1.2, "upper_mark_eV": -0.2}, "Te 5s": {"electrons_per_atom": 1.8, "centre_eV": -10.77, "lower_mark_eV": -12.2, "upper_mark_eV": -8.2}, "Te 5p": {"electrons_per_atom": 4.3, "centre_eV": -2.28, "lower_mark_eV": -4.6, "upper_mark_eV": -0.7}}, "states_at_the_fermi_level_per_eV_per_atom": 0.49, "mean_states_per_eV_per_atom_in_ranges_from_the_fermi_level": {"−1.5 to 0 eV": 1.37, "−0.3 to 0 eV": 1.17, "0 to 0.3 eV": 0.31, "0 to 1.5 eV": 0.19}, "shares_at_the_fermi_level_percent": {"Am 5f": 59, "Te 5p": 33, "Am 6d": 6, "Te 5s": 1, "the rest": 1}, "states_at_the_fermi_level_per_eV_per_atom_of_its_element": {"Am 6d": 0.16, "Am 5f": 1.72, "Te 5s": 0.004, "Te 5p": 0.24}}, "ground_state": {"method": "r²SCAN+rVV10", "program": "our DFT code", "energy_above_hull_meV_per_atom": 10, "magnetic_order": "antiferromagnetic", "kind_of_order_is_decided_in_this_method": false}, "notes_on_the_results": {"notes": ["Part of Am 6d lies far down, among the s bands, which pull its lower mark down to −11.2 eV, and can pull its centre too, which comes out at −3.84 eV, so neither is given as a value.", "Within 1.5 eV of the Fermi level the density of states, per eV and atom and averaged over about 0.1 eV, is highest (2.00) at −0.60 eV. It stays above half of that from −1.23 to −0.12 eV. Unaveraged, it is under 0.002, as in a gap or a very light band, from about +1.02 to +1.22 eV.", "The remaining notes are on the crystal's structure and ground state.", "The magnetic order is undecided, since the lowest states are too close to rank with confidence.", "In its magnetic order, a distortion strains the crystal by up to 0.3%, which is averaged out in the structure that is given.", "Spin–orbit coupling takes the ground state's density of states at the Fermi level from 0.49 to 0.88 per eV per atom. So large a change may come from a sharp peak, and is then unreliable."]}, "run_times": {"this_property": ["Our DFT code, r²SCAN+rVV10 single point with density of states (24 atoms, 4×4×4 k-mesh, 7×7×7 k-mesh for the density of states, spin-polarised): 8.8 min on 16 vCPUs (Intel Xeon)."]}}